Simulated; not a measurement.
{"material": "monolayer PdSe₂ on CoSi₂(111)", "family": "contacts to monolayer semiconductors", "design": {"channel": "PdSe2", "contact": "CoSi2", "face": null}, "system": "monolayer PdSe₂ on CoSi₂(111)", "channel": "PdSe₂", "contact": "CoSi₂", "contact_structure": "fluorite", "contact_face": "(111)", "method": "One unstrained sheet on a slab of the contact, relaxed in r²SCAN+rVV10 by our DFT code, with 0.1 eV of Gaussian smearing, from a structure that the learned potential PET-MAD had chosen and relaxed. The free sheet's HSE06 band edges, with spin–orbit shifts from r²SCAN in VASP, are placed by the electrostatic potential at the sheet's innermost atoms. The values are the cells' weighted mean.", "check_against_measurements": {"summary": "Against published spectra of 18 monolayers on clean conductors (such as those of Bruix et al.), hole barriers were 0.20 eV off (root mean square, and 0.64 at worst), and the change from one channel to another 0.13 eV off, while three monolayer transistors' electron barriers (Xing et al. and Liu et al.) were 0.16 to 0.63 eV under the calculated ones. The change from one contact to another is much less sure: in those spectra it was 0.23 eV off, no better than predicting no change (0.20), and in devices, mostly of thicker flakes that were calculated as one sheet, it was 0.34 eV off against 0.42, a gain that rests on one laboratory's series, with only 5 of 14 large calculated changes measured at half their size or more. One more measured contact gave no result, as its relaxation didn't settle. A later comparison, with one spectrum each of MoSSe, WSSe, PtTe₂, phosphorene, arsenene and PbI₂ (such as that of Sakano et al.), was worse: their hole barriers were 0.38 eV off (0.73 for phosphorene), and a change of channel 0.41 eV, against 0.73 for predicting none. Beyond those, only the dichalcogenides of Mo and W, PtSe₂, InSe and GaSe were compared. The other properties, the metallic compounds and most of the other contacts weren't.", "properties": {"electron barrier": {"bar": "missed, with an error of 0.23 eV in a change of contact in spectra, against 0.20 for predicting no change, though it met the bar in devices and, over all the spectra, for a change of channel", "least_change_taken_as_resolved": "0.45 eV"}, "hole barrier": {"bar": "missed, with an error of 0.23 eV in a change of contact in spectra, against 0.20 for predicting no change, though it met the bar in devices and, over all the spectra, for a change of channel", "least_change_taken_as_resolved": "0.45 eV"}}, "failed": {"a barrier's change between two contacts, against spectra": "an error in a change of 0.23 eV, against a bar of 0.40 and 0.20 for predicting no change, though it beat that against devices"}}, "limits": "This is an ideal, clean and static contact to an undoped sheet, unlike a metal that is evaporated straight onto one. The free sheet's edges are moved rigidly, which leaves out the contact's screening of the gap and the mixing of their states. Barriers read from transistors can be far lower. Only pure Fe, Co and Ni have spin, and no charge density wave is looked for, though a contact's free top layer can relax into one. The sheet can shift one thin slab's work function by up to about 0.3 eV.", "caution": "Some of these results are doubtful; see the notes after them.", "definitions": "The electron barrier is the sheet's conduction edge less the Fermi level, and the hole barrier the Fermi level less its valence edge. The spacing is between the two facing planes of atoms. The work of separation parts the two without letting either relax.", "free_sheet": {"structure": "pentagonal", "lattice_A": [5.642, 5.847], "ionisation_energy_eV": 5.971, "electron_affinity_eV": 3.726}, "values": {"electron_barrier_eV": 0.973, "hole_barrier_eV": 1.272, "work_function_of_slab_underside_eV": 5.291, "vacuum_level_change_on_adding_sheet_eV": -0.158, "rigid_work_of_separation_J_per_m2": 2.422, "spacing_between_outer_planes_A": 2.215}, "cells": [{"contact_thickness": "9 planes", "contact_strains": [0.0375, -0.0224], "area_A2": 197.9, "weight": 0.5, "values": {"electron_barrier_eV": 0.979, "hole_barrier_eV": 1.266, "work_function_of_slab_underside_eV": 5.332, "vacuum_level_change_on_adding_sheet_eV": -0.194, "rigid_work_of_separation_J_per_m2": 2.459, "spacing_between_outer_planes_A": 2.21}, "largest_force_eV_per_A": 0.069, "structure_from_learned_potential": {"cell_A": [[5.642, 11.693, 0.0], [-11.283, 11.693, 0.0], [0.0, 0.0, 26.372]], "symbols": ["Se", "Se", "Pd", "Pd", "Se", "Se", "Se", "Se", "Pd", "Pd", "Se", "Se", "Se", "Se", "Pd", "Pd", "Se", "Se", "Se", "Se", "Pd", "Pd", "Se", "Se", "Se", "Se", "Pd", "Pd", "Se", "Se", "Se", "Se", "Pd", "Pd", "Se", "Se", "Si", "Si", "Si", "Si", "Si", "Si", "Si", "Si", "Si", "Si", "Si", "Si", "Si", "Si", "Si", "Si", "Co", "Co", "Co", "Co", "Co", "Co", "Co", "Co", "Co", "Co", "Co", "Co", "Co", "Co", "Co", "Co", "Si", "Si", "Si", "Si", "Si", "Si", "Si", "Si", "Si", "Si", "Si", "Si", "Si", "Si", "Si", "Si", "Si", "Si", "Si", "Si", "Si", "Si", "Si", "Si", "Si", "Si", "Si", "Si", "Si", "Si", "Si", "Si", "Co", "Co", "Co", "Co", "Co", "Co", "Co", "Co", "Co", "Co", "Co", "Co", "Co", "Co", "Co", "Co", "Si", "Si", "Si", "Si", "Si", "Si", "Si", "Si", "Si", "Si", "Si", "Si", "Si", "Si", "Si", "Si", "Si", "Si", "Si", "Si", "Si", "Si", "Si", "Si", "Si", "Si", "Si", "Si", "Si", "Si", "Si", "Si", "Co", "Co", "Co", "Co", "Co", "Co", "Co", "Co", "Co", "Co", "Co", "Co", "Co", "Co", "Co", "Co", "Si", "Si", "Si", "Si", "Si", "Si", "Si", "Si", "Si", "Si", "Si", "Si", "Si", "Si", "Si", "Si"], "positions_A": [[-7.429, 7.735, 17.935], [-5.872, 10.613, 17.784], [-5.529, 8.518, 16.364], [-2.314, 11.619, 17.871], [-4.466, 12.356, 16.928], [-2.808, 9.38, 17.132], [-7.481, 13.591, 18.393], [-5.658, 16.64, 18.93], [-5.323, 14.541, 17.627], [-2.197, 17.29, 16.841], [-4.436, 17.871, 16.056], [-3.022, 14.948, 16.211], [-7.069, 18.321, 18.024], [-6.464, 22.119, 17.703], [-5.499, 19.99, 16.834], [-2.484, 23.105, 17.419], [-4.791, 23.627, 16.724], [-3.166, 20.928, 16.641], [-1.813, 1.91, 17.5], [0.08, 4.855, 17.719], [0.355, 2.651, 16.552], [4.414, 4.924, 16.144], [0.97, 6.307, 16.046], [2.815, 3.076, 16.575], [-1.436, 7.878, 18.346], [-0.382, 11.44, 19.372], [-0.547, 9.303, 16.248], [2.97, 11.544, 16.448], [0.589, 12.508, 16.145], [1.937, 9.289, 16.613], [-1.181, 13.577, 18.924], [-0.122, 16.751, 18.189], [0.449, 14.566, 17.373], [3.502, 17.42, 17.358], [1.272, 18.028, 16.602], [2.604, 15.327, 16.329], [0.014, -0.017, 14.36], [2.882, 5.85, 14.435], [-0.361, 3.653, 14.431], [2.447, 9.502, 14.379], [-0.808, 7.415, 14.413], [-4.054, 5.233, 14.396], [2.134, 13.07, 14.38], [-1.181, 10.87, 14.438], [-4.252, 8.794, 14.412], [-1.424, 14.634, 14.378], [-4.672, 12.379, 14.44], [-7.8, 10.157, 14.424], [-1.784, 18.234, 14.438], [-5.102, 16.083, 14.358], [-8.118, 13.856, 14.356], [-5.407, 19.767, 14.372], [-2.647, 3.442, 14.012], [0.226, 9.272, 13.711], [-2.919, 7.067, 13.717], [-0.134, 12.873, 13.873], [-3.305, 10.745, 13.695], [-6.465, 8.479, 13.781], [-0.505, 16.54, 13.694], [-3.689, 14.417, 13.891], [-6.853, 12.125, 13.751], [-4.008, 18.032, 13.77], [-7.194, 15.826, 13.679], [0.926, 1.973, 13.769], [-4.359, 21.632, 13.688], [3.751, 7.782, 13.704], [0.568, 5.629, 13.85], [3.463, 11.452, 13.737], [-1.268, 1.753, 13.017], [1.545, 7.55, 12.981], [-1.606, 5.348, 13.03], [1.213, 11.206, 12.969], [-1.994, 9.03, 12.948], [-5.142, 6.842, 12.958], [0.862, 14.833, 13.009], [-2.329, 12.699, 13.037], [-5.503, 10.44, 12.998], [-2.699, 16.326, 12.97], [-5.858, 14.08, 13.007], [-9.042, 11.913, 13.018], [-2.997, 19.935, 12.995], [-6.182, 17.796, 12.935], [1.886, 3.927, 13.001], [4.726, 9.739, 12.971], [-4.349, 21.681, 11.465], [-7.17, 15.834, 11.465], [-10.343, 13.642, 11.465], [-7.522, 19.488, 11.465], [0.588, 5.603, 11.465], [-2.586, 3.41, 11.465], [3.408, 11.45, 11.465], [0.235, 9.257, 11.465], [-2.938, 7.065, 11.465], [-0.118, 12.911, 11.465], [-3.291, 10.719, 11.465], [-6.464, 8.526, 11.465], [-0.47, 16.565, 11.465], [-3.644, 14.373, 11.465], [-6.817, 12.18, 11.465], [-3.996, 18.027, 11.465], [-1.293, 1.705, 10.704], [1.528, 7.552, 10.704], [-1.646, 5.359, 10.704], [1.175, 11.206, 10.704], [-1.998, 9.013, 10.704], [-5.171, 6.821, 10.704], [0.823, 14.86, 10.704], [-2.351, 12.668, 10.704], [-5.524, 10.475, 10.704], [-2.703, 16.322, 10.704], [-5.877, 14.129, 10.704], [-9.05, 11.937, 10.704], [-3.056, 19.976, 10.704], [-6.229, 17.783, 10.704], [1.88, 3.898, 10.704], [4.701, 9.744, 10.704], [0.0, 0.0, 9.916], [2.821, 5.847, 9.916], [-0.353, 3.654, 9.916], [2.468, 9.501, 9.916], [-0.705, 7.308, 9.916], [-3.879, 5.116, 9.916], [2.116, 13.155, 9.916], [-1.058, 10.962, 9.916], [-4.231, 8.77, 9.916], [-1.41, 14.616, 9.916], [-4.584, 12.424, 9.916], [-7.757, 10.232, 9.916], [-1.763, 18.27, 9.916], [-4.936, 16.078, 9.916], [-8.11, 13.886, 9.916], [-5.289, 19.732, 9.916], [-3.056, 19.976, 8.388], [-5.877, 14.129, 8.388], [-9.05, 11.937, 8.388], [-6.229, 17.783, 8.388], [1.88, 3.898, 8.388], [-1.293, 1.705, 8.388], [4.701, 9.744, 8.388], [1.528, 7.552, 8.388], [-1.646, 5.359, 8.388], [1.175, 11.206, 8.388], [-1.998, 9.013, 8.388], [-5.171, 6.821, 8.388], [0.823, 14.86, 8.388], [-2.351, 12.668, 8.388], [-5.524, 10.475, 8.388], [-2.703, 16.322, 8.388], [0.0, 0.0, 7.616], [2.821, 5.847, 7.616], [-0.353, 3.654, 7.616], [2.468, 9.501, 7.616], [-0.705, 7.308, 7.616], [-3.879, 5.116, 7.616], [2.116, 13.155, 7.616], [-1.058, 10.962, 7.616], [-4.231, 8.77, 7.616], [-1.41, 14.616, 7.616], [-4.584, 12.424, 7.616], [-7.757, 10.232, 7.616], [-1.763, 18.27, 7.616], [-4.936, 16.078, 7.616], [-8.11, 13.886, 7.616], [-5.289, 19.732, 7.616], [-4.349, 21.681, 7.0], [-7.17, 15.834, 7.0], [-10.343, 13.642, 7.0], [-7.522, 19.488, 7.0], [0.588, 5.603, 7.0], [-2.586, 3.41, 7.0], [3.408, 11.45, 7.0], [0.235, 9.257, 7.0], [-2.938, 7.065, 7.0], [-0.118, 12.911, 7.0], [-3.291, 10.719, 7.0], [-6.464, 8.526, 7.0], [-0.47, 16.565, 7.0], [-3.644, 14.373, 7.0], [-6.817, 12.18, 7.0], [-3.996, 18.027, 7.0]]}, "structure_after_dft": {"cell_A": [[5.642, 11.693, 0.0], [-11.283, 11.693, 0.0], [0.0, 0.0, 26.372]], "symbols": ["Se", "Se", "Pd", "Pd", "Se", "Se", "Se", "Se", "Pd", "Pd", "Se", "Se", "Se", "Se", "Pd", "Pd", "Se", "Se", "Se", "Se", "Pd", "Pd", "Se", "Se", "Se", "Se", "Pd", "Pd", "Se", "Se", "Se", "Se", "Pd", "Pd", "Se", "Se", "Si", "Si", "Si", "Si", "Si", "Si", "Si", "Si", "Si", "Si", "Si", "Si", "Si", "Si", "Si", "Si", "Co", "Co", "Co", "Co", "Co", "Co", "Co", "Co", "Co", "Co", "Co", "Co", "Co", "Co", "Co", "Co", "Si", "Si", "Si", "Si", "Si", "Si", "Si", "Si", "Si", "Si", "Si", "Si", "Si", "Si", "Si", "Si", "Si", "Si", "Si", "Si", "Si", "Si", "Si", "Si", "Si", "Si", "Si", "Si", "Si", "Si", "Si", "Si", "Co", "Co", "Co", "Co", "Co", "Co", "Co", "Co", "Co", "Co", "Co", "Co", "Co", "Co", "Co", "Co", "Si", "Si", "Si", "Si", "Si", "Si", "Si", "Si", "Si", "Si", "Si", "Si", "Si", "Si", "Si", "Si", "Si", "Si", "Si", "Si", "Si", "Si", "Si", "Si", "Si", "Si", "Si", "Si", "Si", "Si", "Si", "Si", "Co", "Co", "Co", "Co", "Co", "Co", "Co", "Co", "Co", "Co", "Co", "Co", "Co", "Co", "Co", "Co", "Si", "Si", "Si", "Si", "Si", "Si", "Si", "Si", "Si", "Si", "Si", "Si", "Si", "Si", "Si", "Si"], "positions_A": [[-7.206, 7.753, 18.033], [-5.873, 10.581, 17.267], [-5.234, 8.448, 16.404], [-2.179, 11.461, 17.8], [-4.223, 12.217, 16.668], [-2.96, 9.169, 17.76], [-7.274, 13.393, 18.165], [-5.359, 16.407, 18.797], [-5.14, 14.37, 17.42], [-2.113, 17.443, 16.735], [-4.469, 18.074, 16.092], [-2.916, 15.064, 16.186], [-7.21, 17.802, 18.444], [-6.79, 21.516, 17.317], [-6.895, 19.26, 16.292], [-2.325, 22.981, 16.378], [-4.777, 23.393, 16.38], [-3.185, 21.083, 17.911], [-1.758, 1.604, 17.543], [0.065, 4.495, 17.752], [0.356, 2.426, 16.494], [4.54, 4.833, 16.277], [1.054, 6.164, 16.138], [2.857, 3.007, 16.572], [-1.23, 7.606, 18.247], [-0.398, 11.496, 19.436], [-0.926, 9.188, 16.187], [2.857, 11.384, 16.41], [0.584, 12.477, 16.154], [1.583, 9.224, 16.455], [-1.242, 13.546, 18.79], [-0.067, 16.728, 18.172], [0.468, 14.531, 17.339], [3.559, 17.216, 17.29], [1.358, 17.882, 16.495], [2.677, 15.119, 16.35], [-0.011, -0.01, 14.235], [2.97, 5.95, 14.618], [-0.343, 3.63, 14.447], [2.433, 9.491, 14.334], [-0.837, 7.389, 14.435], [-3.986, 5.166, 14.322], [2.092, 13.045, 14.35], [-1.223, 10.871, 14.434], [-4.219, 8.776, 14.333], [-1.434, 14.628, 14.359], [-4.651, 12.457, 14.305], [-7.781, 10.203, 14.336], [-1.806, 18.228, 14.464], [-5.149, 16.104, 14.46], [-8.153, 13.858, 14.361], [-5.39, 19.757, 14.401], [-2.626, 3.388, 14.027], [0.193, 9.26, 13.746], [-2.913, 7.037, 13.699], [-0.168, 12.841, 13.89], [-3.341, 10.749, 13.664], [-6.462, 8.469, 13.808], [-0.48, 16.539, 13.699], [-3.71, 14.505, 13.844], [-6.848, 12.185, 13.76], [-4.025, 17.992, 13.775], [-7.259, 15.881, 13.734], [0.928, 1.977, 13.706], [-4.332, 21.619, 13.695], [3.756, 7.82, 13.714], [0.581, 5.653, 13.944], [3.439, 11.435, 13.704], [-1.281, 1.757, 13.004], [1.553, 7.54, 12.984], [-1.589, 5.318, 13.036], [1.184, 11.181, 12.957], [-1.994, 9.015, 12.953], [-5.139, 6.822, 12.97], [0.86, 14.809, 13.006], [-2.353, 12.722, 13.039], [-5.55, 10.443, 13.021], [-2.672, 16.358, 12.95], [-5.896, 14.163, 13.011], [-9.039, 11.925, 12.982], [-2.994, 19.904, 13.022], [-6.185, 17.802, 12.932], [1.875, 3.952, 12.996], [4.75, 9.731, 12.969], [-4.349, 21.681, 11.46], [-7.17, 15.834, 11.46], [-10.343, 13.642, 11.46], [-7.522, 19.488, 11.46], [0.588, 5.603, 11.46], [-2.586, 3.41, 11.46], [3.408, 11.45, 11.46], [0.235, 9.257, 11.46], [-2.938, 7.065, 11.46], [-0.118, 12.911, 11.46], [-3.291, 10.719, 11.46], [-6.464, 8.526, 11.46], [-0.47, 16.565, 11.46], [-3.644, 14.373, 11.46], [-6.817, 12.18, 11.46], [-3.996, 18.027, 11.46], [-1.293, 1.705, 10.717], [1.528, 7.552, 10.717], [-1.646, 5.359, 10.717], [1.175, 11.206, 10.717], [-1.998, 9.013, 10.717], [-5.171, 6.821, 10.717], [0.823, 14.86, 10.717], [-2.351, 12.668, 10.717], [-5.524, 10.475, 10.717], [-2.703, 16.322, 10.717], [-5.877, 14.129, 10.717], [-9.05, 11.937, 10.717], [-3.056, 19.976, 10.717], [-6.229, 17.783, 10.717], [1.88, 3.898, 10.717], [4.701, 9.744, 10.717], [0.0, 0.0, 9.923], [2.821, 5.847, 9.923], [-0.353, 3.654, 9.923], [2.468, 9.501, 9.923], [-0.705, 7.308, 9.923], [-3.879, 5.116, 9.923], [2.116, 13.155, 9.923], [-1.058, 10.962, 9.923], [-4.231, 8.77, 9.923], [-1.41, 14.616, 9.923], [-4.584, 12.424, 9.923], [-7.757, 10.232, 9.923], [-1.763, 18.27, 9.923], [-4.936, 16.078, 9.923], [-8.11, 13.886, 9.923], [-5.289, 19.732, 9.923], [-3.056, 19.976, 8.415], [-5.877, 14.129, 8.415], [-9.05, 11.937, 8.415], [-6.229, 17.783, 8.415], [1.88, 3.898, 8.415], [-1.293, 1.705, 8.415], [4.701, 9.744, 8.415], [1.528, 7.552, 8.415], [-1.646, 5.359, 8.415], [1.175, 11.206, 8.415], [-1.998, 9.013, 8.415], [-5.171, 6.821, 8.415], [0.823, 14.86, 8.415], [-2.351, 12.668, 8.415], [-5.524, 10.475, 8.415], [-2.703, 16.322, 8.415], [0.0, 0.0, 7.644], [2.821, 5.847, 7.644], [-0.353, 3.654, 7.644], [2.468, 9.501, 7.644], [-0.705, 7.308, 7.644], [-3.879, 5.116, 7.644], [2.116, 13.155, 7.644], [-1.058, 10.962, 7.644], [-4.231, 8.77, 7.644], [-1.41, 14.616, 7.644], [-4.584, 12.424, 7.644], [-7.757, 10.232, 7.644], [-1.763, 18.27, 7.644], [-4.936, 16.078, 7.644], [-8.11, 13.886, 7.644], [-5.289, 19.732, 7.644], [-4.349, 21.681, 6.992], [-7.17, 15.834, 6.992], [-10.343, 13.642, 6.992], [-7.522, 19.488, 6.992], [0.588, 5.603, 6.992], [-2.586, 3.41, 6.992], [3.408, 11.45, 6.992], [0.235, 9.257, 6.992], [-2.938, 7.065, 6.992], [-0.118, 12.911, 6.992], [-3.291, 10.719, 6.992], [-6.464, 8.526, 6.992], [-0.47, 16.565, 6.992], [-3.644, 14.373, 6.992], [-6.817, 12.18, 6.992], [-3.996, 18.027, 6.992]]}}, {"contact_thickness": "12 planes", "contact_strains": [0.0375, -0.0224], "area_A2": 197.9, "weight": 0.5, "values": {"electron_barrier_eV": 0.968, "hole_barrier_eV": 1.277, "work_function_of_slab_underside_eV": 5.249, "vacuum_level_change_on_adding_sheet_eV": -0.122, "rigid_work_of_separation_J_per_m2": 2.386, "spacing_between_outer_planes_A": 2.22}, "largest_force_eV_per_A": 0.035, "structure_from_learned_potential": {"cell_A": [[5.642, 11.693, 0.0], [-11.283, 11.693, 0.0], [0.0, 0.0, 29.536]], "symbols": ["Se", "Se", "Pd", "Pd", "Se", "Se", "Se", "Se", "Pd", "Pd", "Se", "Se", "Se", "Se", "Pd", "Pd", "Se", "Se", "Se", "Se", "Pd", "Pd", "Se", "Se", "Se", "Se", "Pd", "Pd", "Se", "Se", "Se", "Se", "Pd", "Pd", "Se", "Se", "Si", "Si", "Si", "Si", "Si", "Si", "Si", "Si", "Si", "Si", "Si", "Si", "Si", "Si", "Si", "Si", "Co", "Co", "Co", "Co", "Co", "Co", "Co", "Co", "Co", "Co", "Co", "Co", "Co", "Co", "Co", "Co", "Si", "Si", "Si", "Si", "Si", "Si", "Si", "Si", "Si", "Si", "Si", "Si", "Si", "Si", "Si", "Si", "Si", "Si", "Si", "Si", "Si", "Si", "Si", "Si", "Si", "Si", "Si", "Si", "Si", "Si", "Si", "Si", "Co", "Co", "Co", "Co", "Co", "Co", "Co", "Co", "Co", "Co", "Co", "Co", "Co", "Co", "Co", "Co", "Si", "Si", "Si", "Si", "Si", "Si", "Si", "Si", "Si", "Si", "Si", "Si", "Si", "Si", "Si", "Si", "Si", "Si", "Si", "Si", "Si", "Si", "Si", "Si", "Si", "Si", "Si", "Si", "Si", "Si", "Si", "Si", "Co", "Co", "Co", "Co", "Co", "Co", "Co", "Co", "Co", "Co", "Co", "Co", "Co", "Co", "Co", "Co", "Si", "Si", "Si", "Si", "Si", "Si", "Si", "Si", "Si", "Si", "Si", "Si", "Si", "Si", "Si", "Si", "Si", "Si", "Si", "Si", "Si", "Si", "Si", "Si", "Si", "Si", "Si", "Si", "Si", "Si", "Si", "Si", "Co", "Co", "Co", "Co", "Co", "Co", "Co", "Co", "Co", "Co", "Co", "Co", "Co", "Co", "Co", "Co", "Si", "Si", "Si", "Si", "Si", "Si", "Si", "Si", "Si", "Si", "Si", "Si", "Si", "Si", "Si", "Si"], "positions_A": [[-8.739, 14.437, 21.392], [-7.834, 18.123, 22.536], [-7.974, 15.815, 19.281], [-4.476, 18.115, 19.515], [-6.857, 19.106, 19.213], [-5.494, 15.848, 19.652], [-8.619, 20.245, 22.005], [-7.483, 23.383, 21.209], [-6.966, 21.171, 20.426], [-3.858, 23.994, 20.4], [-6.067, 24.642, 19.6], [-4.8, 21.908, 19.394], [-9.193, 25.997, 20.995], [-7.624, 28.872, 20.818], [-7.304, 26.791, 19.404], [-4.096, 29.921, 21.018], [-6.215, 30.619, 19.972], [-4.543, 27.661, 20.304], [-3.589, 8.439, 21.433], [-1.77, 11.492, 22.016], [-1.432, 9.41, 20.691], [1.706, 12.177, 19.874], [-0.56, 12.734, 19.125], [0.889, 9.824, 19.243], [-3.194, 13.158, 21.11], [-2.617, 16.979, 20.739], [-1.652, 14.84, 19.883], [1.398, 17.96, 20.451], [-0.922, 18.473, 19.777], [0.697, 15.778, 19.694], [-3.601, 20.169, 20.568], [-1.656, 23.074, 20.772], [-1.423, 20.875, 19.599], [2.696, 23.148, 19.218], [-0.715, 24.526, 19.114], [1.048, 21.323, 19.64], [-0.168, 0.116, 17.432], [2.691, 5.738, 17.492], [-0.384, 3.69, 17.459], [2.462, 9.514, 17.413], [-0.782, 7.268, 17.487], [-3.918, 5.047, 17.486], [2.102, 13.12, 17.484], [-1.217, 10.959, 17.417], [-4.244, 8.749, 17.413], [-1.53, 14.649, 17.428], [-4.51, 12.419, 17.497], [-7.772, 10.23, 17.492], [-1.742, 18.256, 17.414], [-4.963, 16.079, 17.431], [-8.217, 13.999, 17.46], [-5.274, 19.644, 17.452], [-2.59, 3.37, 16.827], [0.195, 9.305, 16.94], [-2.972, 7.017, 16.808], [-0.127, 12.915, 16.83], [-3.314, 10.71, 16.734], [-6.482, 8.554, 16.819], [-0.477, 16.513, 16.74], [-3.655, 14.357, 16.76], [-6.853, 12.213, 16.921], [-3.938, 18.025, 16.799], [-7.18, 15.853, 16.76], [0.953, 1.962, 16.767], [-4.418, 21.708, 17.072], [3.743, 7.744, 16.923], [0.568, 5.627, 16.743], [3.378, 11.427, 16.742], [-1.267, 1.731, 16.011], [1.55, 7.578, 16.087], [-1.633, 5.332, 16.051], [1.182, 11.216, 16.023], [-1.973, 8.969, 16.063], [-5.163, 6.798, 16.08], [0.882, 14.819, 16.049], [-2.296, 12.681, 15.995], [-5.522, 10.512, 16.063], [-2.677, 16.316, 16.033], [-5.861, 14.123, 16.038], [-9.021, 11.925, 16.092], [-3.038, 20.026, 16.077], [-6.184, 17.785, 16.024], [1.886, 3.913, 15.999], [4.743, 9.705, 16.067], [-4.349, 21.681, 14.52], [-7.17, 15.834, 14.52], [-10.343, 13.642, 14.52], [-7.522, 19.488, 14.52], [0.588, 5.603, 14.52], [-2.586, 3.41, 14.52], [3.408, 11.45, 14.52], [0.235, 9.257, 14.52], [-2.938, 7.065, 14.52], [-0.118, 12.911, 14.52], [-3.291, 10.719, 14.52], [-6.464, 8.526, 14.52], [-0.47, 16.565, 14.52], [-3.644, 14.373, 14.52], [-6.817, 12.18, 14.52], [-3.996, 18.027, 14.52], [-1.293, 1.705, 13.766], [1.528, 7.552, 13.766], [-1.646, 5.359, 13.766], [1.175, 11.206, 13.766], [-1.998, 9.013, 13.766], [-5.171, 6.821, 13.766], [0.823, 14.86, 13.766], [-2.351, 12.668, 13.766], [-5.524, 10.475, 13.766], [-2.703, 16.322, 13.766], [-5.877, 14.129, 13.766], [-9.05, 11.937, 13.766], [-3.056, 19.976, 13.766], [-6.229, 17.783, 13.766], [1.88, 3.898, 13.766], [4.701, 9.744, 13.766], [0.0, 0.0, 12.993], [2.821, 5.847, 12.993], [-0.353, 3.654, 12.993], [2.468, 9.501, 12.993], [-0.705, 7.308, 12.993], [-3.879, 5.116, 12.993], [2.116, 13.155, 12.993], [-1.058, 10.962, 12.993], [-4.231, 8.77, 12.993], [-1.41, 14.616, 12.993], [-4.584, 12.424, 12.993], [-7.757, 10.232, 12.993], [-1.763, 18.27, 12.993], [-4.936, 16.078, 12.993], [-8.11, 13.886, 12.993], [-5.289, 19.732, 12.993], [-3.056, 19.976, 11.461], [-5.877, 14.129, 11.461], [-9.05, 11.937, 11.461], [-6.229, 17.783, 11.461], [1.88, 3.898, 11.461], [-1.293, 1.705, 11.461], [4.701, 9.744, 11.461], [1.528, 7.552, 11.461], [-1.646, 5.359, 11.461], [1.175, 11.206, 11.461], [-1.998, 9.013, 11.461], [-5.171, 6.821, 11.461], [0.823, 14.86, 11.461], [-2.351, 12.668, 11.461], [-5.524, 10.475, 11.461], [-2.703, 16.322, 11.461], [0.0, 0.0, 10.693], [2.821, 5.847, 10.693], [-0.353, 3.654, 10.693], [2.468, 9.501, 10.693], [-0.705, 7.308, 10.693], [-3.879, 5.116, 10.693], [2.116, 13.155, 10.693], [-1.058, 10.962, 10.693], [-4.231, 8.77, 10.693], [-1.41, 14.616, 10.693], [-4.584, 12.424, 10.693], [-7.757, 10.232, 10.693], [-1.763, 18.27, 10.693], [-4.936, 16.078, 10.693], [-8.11, 13.886, 10.693], [-5.289, 19.732, 10.693], [-4.349, 21.681, 9.917], [-7.17, 15.834, 9.917], [-10.343, 13.642, 9.917], [-7.522, 19.488, 9.917], [0.588, 5.603, 9.917], [-2.586, 3.41, 9.917], [3.408, 11.45, 9.917], [0.235, 9.257, 9.917], [-2.938, 7.065, 9.917], [-0.118, 12.911, 9.917], [-3.291, 10.719, 9.917], [-6.464, 8.526, 9.917], [-0.47, 16.565, 9.917], [-3.644, 14.373, 9.917], [-6.817, 12.18, 9.917], [-3.996, 18.027, 9.917], [-1.763, 18.27, 8.385], [-4.584, 12.424, 8.385], [-7.757, 10.232, 8.385], [-4.936, 16.078, 8.385], [-8.11, 13.886, 8.385], [-11.283, 11.693, 8.385], [-5.289, 19.732, 8.385], [-8.462, 17.54, 8.385], [-0.353, 3.654, 8.385], [2.468, 9.501, 8.385], [-0.705, 7.308, 8.385], [-3.879, 5.116, 8.385], [2.116, 13.155, 8.385], [-1.058, 10.962, 8.385], [-4.231, 8.77, 8.385], [-1.41, 14.616, 8.385], [-4.349, 21.681, 7.615], [-7.17, 15.834, 7.615], [-10.343, 13.642, 7.615], [-7.522, 19.488, 7.615], [0.588, 5.603, 7.615], [-2.586, 3.41, 7.615], [3.408, 11.45, 7.615], [0.235, 9.257, 7.615], [-2.938, 7.065, 7.615], [-0.118, 12.911, 7.615], [-3.291, 10.719, 7.615], [-6.464, 8.526, 7.615], [-0.47, 16.565, 7.615], [-3.644, 14.373, 7.615], [-6.817, 12.18, 7.615], [-3.996, 18.027, 7.615], [-3.056, 19.976, 7.0], [-5.877, 14.129, 7.0], [-9.05, 11.937, 7.0], [-6.229, 17.783, 7.0], [1.88, 3.898, 7.0], [-1.293, 1.705, 7.0], [4.701, 9.744, 7.0], [1.528, 7.552, 7.0], [-1.646, 5.359, 7.0], [1.175, 11.206, 7.0], [-1.998, 9.013, 7.0], [-5.171, 6.821, 7.0], [0.823, 14.86, 7.0], [-2.351, 12.668, 7.0], [-5.524, 10.475, 7.0], [-2.703, 16.322, 7.0]]}, "structure_after_dft": {"cell_A": [[5.642, 11.693, 0.0], [-11.283, 11.693, 0.0], [0.0, 0.0, 29.536]], "symbols": ["Se", "Se", "Pd", "Pd", "Se", "Se", "Se", "Se", "Pd", "Pd", "Se", "Se", "Se", "Se", "Pd", "Pd", "Se", "Se", "Se", "Se", "Pd", "Pd", "Se", "Se", "Se", "Se", "Pd", "Pd", "Se", "Se", "Se", "Se", "Pd", "Pd", "Se", "Se", "Si", "Si", "Si", "Si", "Si", "Si", "Si", "Si", "Si", "Si", "Si", "Si", "Si", "Si", "Si", "Si", "Co", "Co", "Co", "Co", "Co", "Co", "Co", "Co", "Co", "Co", "Co", "Co", "Co", "Co", "Co", "Co", "Si", "Si", "Si", "Si", "Si", "Si", "Si", "Si", "Si", "Si", "Si", "Si", "Si", "Si", "Si", "Si", "Si", "Si", "Si", "Si", "Si", "Si", "Si", "Si", "Si", "Si", "Si", "Si", "Si", "Si", "Si", "Si", "Co", "Co", "Co", "Co", "Co", "Co", "Co", "Co", "Co", "Co", "Co", "Co", "Co", "Co", "Co", "Co", "Si", "Si", "Si", "Si", "Si", "Si", "Si", "Si", "Si", "Si", "Si", "Si", "Si", "Si", "Si", "Si", "Si", "Si", "Si", "Si", "Si", "Si", "Si", "Si", "Si", "Si", "Si", "Si", "Si", "Si", "Si", "Si", "Co", "Co", "Co", "Co", "Co", "Co", "Co", "Co", "Co", "Co", "Co", "Co", "Co", "Co", "Co", "Co", "Si", "Si", "Si", "Si", "Si", "Si", "Si", "Si", "Si", "Si", "Si", "Si", "Si", "Si", "Si", "Si", "Si", "Si", "Si", "Si", "Si", "Si", "Si", "Si", "Si", "Si", "Si", "Si", "Si", "Si", "Si", "Si", "Co", "Co", "Co", "Co", "Co", "Co", "Co", "Co", "Co", "Co", "Co", "Co", "Co", "Co", "Co", "Co", "Si", "Si", "Si", "Si", "Si", "Si", "Si", "Si", "Si", "Si", "Si", "Si", "Si", "Si", "Si", "Si"], "positions_A": [[-8.645, 14.15, 21.212], [-7.773, 18.03, 22.45], [-8.41, 15.742, 19.194], [-4.583, 17.94, 19.421], [-6.869, 19.035, 19.174], [-5.904, 15.79, 19.495], [-8.651, 20.075, 21.832], [-7.496, 23.288, 21.205], [-6.976, 21.088, 20.358], [-3.856, 23.747, 20.316], [-6.051, 24.444, 19.553], [-4.747, 21.66, 19.375], [-8.98, 25.999, 21.106], [-7.656, 28.84, 20.347], [-6.959, 26.719, 19.475], [-3.951, 29.676, 20.852], [-5.998, 30.458, 19.746], [-4.789, 27.4, 20.956], [-3.37, 8.271, 21.253], [-1.466, 11.283, 21.832], [-1.245, 9.234, 20.486], [1.731, 12.311, 19.804], [-0.577, 12.947, 19.12], [0.933, 9.926, 19.227], [-3.32, 12.673, 21.466], [-2.989, 16.383, 20.415], [-3.018, 14.139, 19.331], [1.534, 17.828, 19.416], [-0.938, 18.176, 19.413], [0.698, 15.958, 20.988], [-3.54, 19.833, 20.585], [-1.708, 22.698, 20.733], [-1.433, 20.625, 19.476], [2.786, 23.077, 19.307], [-0.699, 24.395, 19.167], [1.099, 21.249, 19.655], [-0.118, 0.054, 17.377], [2.661, 5.761, 17.462], [-0.34, 3.663, 17.394], [2.45, 9.517, 17.404], [-0.776, 7.322, 17.372], [-3.882, 5.08, 17.381], [2.085, 13.112, 17.516], [-1.244, 10.991, 17.49], [-4.274, 8.738, 17.435], [-1.504, 14.654, 17.455], [-4.42, 12.516, 17.662], [-7.745, 10.208, 17.475], [-1.796, 18.278, 17.272], [-4.958, 16.074, 17.414], [-8.252, 13.955, 17.47], [-5.31, 19.615, 17.395], [-2.579, 3.359, 16.854], [0.177, 9.368, 16.884], [-2.971, 7.069, 16.805], [-0.145, 12.892, 16.801], [-3.36, 10.754, 16.78], [-6.478, 8.551, 16.753], [-0.45, 16.53, 16.78], [-3.645, 14.401, 16.762], [-6.832, 12.237, 16.952], [-3.974, 18.014, 16.739], [-7.208, 15.831, 16.794], [0.951, 1.928, 16.749], [-4.396, 21.657, 17.035], [3.717, 7.732, 16.906], [0.543, 5.629, 16.718], [3.391, 11.423, 16.742], [-1.266, 1.708, 16.016], [1.525, 7.596, 16.086], [-1.662, 5.337, 16.067], [1.203, 11.239, 16.007], [-2.009, 9.036, 16.064], [-5.156, 6.821, 16.029], [0.878, 14.808, 16.076], [-2.312, 12.689, 15.986], [-5.516, 10.525, 16.056], [-2.656, 16.317, 16.014], [-5.836, 14.125, 16.037], [-9.007, 11.907, 16.089], [-3.048, 20.025, 16.041], [-6.221, 17.749, 16.007], [1.878, 3.897, 15.996], [4.729, 9.701, 16.055], [-4.349, 21.681, 14.507], [-7.17, 15.834, 14.507], [-10.343, 13.642, 14.507], [-7.522, 19.488, 14.507], [0.588, 5.603, 14.507], [-2.586, 3.41, 14.507], [3.408, 11.45, 14.507], [0.235, 9.257, 14.507], [-2.938, 7.065, 14.507], [-0.118, 12.911, 14.507], [-3.291, 10.719, 14.507], [-6.464, 8.526, 14.507], [-0.47, 16.565, 14.507], [-3.644, 14.373, 14.507], [-6.817, 12.18, 14.507], [-3.996, 18.027, 14.507], [-1.293, 1.705, 13.766], [1.528, 7.552, 13.766], [-1.646, 5.359, 13.766], [1.175, 11.206, 13.766], [-1.998, 9.013, 13.766], [-5.171, 6.821, 13.766], [0.823, 14.86, 13.766], [-2.351, 12.668, 13.766], [-5.524, 10.475, 13.766], [-2.703, 16.322, 13.766], [-5.877, 14.129, 13.766], [-9.05, 11.937, 13.766], [-3.056, 19.976, 13.766], [-6.229, 17.783, 13.766], [1.88, 3.898, 13.766], [4.701, 9.744, 13.766], [0.0, 0.0, 13.016], [2.821, 5.847, 13.016], [-0.353, 3.654, 13.016], [2.468, 9.501, 13.016], [-0.705, 7.308, 13.016], [-3.879, 5.116, 13.016], [2.116, 13.155, 13.016], [-1.058, 10.962, 13.016], [-4.231, 8.77, 13.016], [-1.41, 14.616, 13.016], [-4.584, 12.424, 13.016], [-7.757, 10.232, 13.016], [-1.763, 18.27, 13.016], [-4.936, 16.078, 13.016], [-8.11, 13.886, 13.016], [-5.289, 19.732, 13.016], [-3.056, 19.976, 11.458], [-5.877, 14.129, 11.458], [-9.05, 11.937, 11.458], [-6.229, 17.783, 11.458], [1.88, 3.898, 11.458], [-1.293, 1.705, 11.458], [4.701, 9.744, 11.458], [1.528, 7.552, 11.458], [-1.646, 5.359, 11.458], [1.175, 11.206, 11.458], [-1.998, 9.013, 11.458], [-5.171, 6.821, 11.458], [0.823, 14.86, 11.458], [-2.351, 12.668, 11.458], [-5.524, 10.475, 11.458], [-2.703, 16.322, 11.458], [0.0, 0.0, 10.722], [2.821, 5.847, 10.722], [-0.353, 3.654, 10.722], [2.468, 9.501, 10.722], [-0.705, 7.308, 10.722], [-3.879, 5.116, 10.722], [2.116, 13.155, 10.722], [-1.058, 10.962, 10.722], [-4.231, 8.77, 10.722], [-1.41, 14.616, 10.722], [-4.584, 12.424, 10.722], [-7.757, 10.232, 10.722], [-1.763, 18.27, 10.722], [-4.936, 16.078, 10.722], [-8.11, 13.886, 10.722], [-5.289, 19.732, 10.722], [-4.349, 21.681, 9.953], [-7.17, 15.834, 9.953], [-10.343, 13.642, 9.953], [-7.522, 19.488, 9.953], [0.588, 5.603, 9.953], [-2.586, 3.41, 9.953], [3.408, 11.45, 9.953], [0.235, 9.257, 9.953], [-2.938, 7.065, 9.953], [-0.118, 12.911, 9.953], [-3.291, 10.719, 9.953], [-6.464, 8.526, 9.953], [-0.47, 16.565, 9.953], [-3.644, 14.373, 9.953], [-6.817, 12.18, 9.953], [-3.996, 18.027, 9.953], [-1.763, 18.27, 8.427], [-4.584, 12.424, 8.427], [-7.757, 10.232, 8.427], [-4.936, 16.078, 8.427], [-8.11, 13.886, 8.427], [-11.283, 11.693, 8.427], [-5.289, 19.732, 8.427], [-8.462, 17.54, 8.427], [-0.353, 3.654, 8.427], [2.468, 9.501, 8.427], [-0.705, 7.308, 8.427], [-3.879, 5.116, 8.427], [2.116, 13.155, 8.427], [-1.058, 10.962, 8.427], [-4.231, 8.77, 8.427], [-1.41, 14.616, 8.427], [-4.349, 21.681, 7.672], [-7.17, 15.834, 7.672], [-10.343, 13.642, 7.672], [-7.522, 19.488, 7.672], [0.588, 5.603, 7.672], [-2.586, 3.41, 7.672], [3.408, 11.45, 7.672], [0.235, 9.257, 7.672], [-2.938, 7.065, 7.672], [-0.118, 12.911, 7.672], [-3.291, 10.719, 7.672], [-6.464, 8.526, 7.672], [-0.47, 16.565, 7.672], [-3.644, 14.373, 7.672], [-6.817, 12.18, 7.672], [-3.996, 18.027, 7.672], [-3.056, 19.976, 7.028], [-5.877, 14.129, 7.028], [-9.05, 11.937, 7.028], [-6.229, 17.783, 7.028], [1.88, 3.898, 7.028], [-1.293, 1.705, 7.028], [4.701, 9.744, 7.028], [1.528, 7.552, 7.028], [-1.646, 5.359, 7.028], [1.175, 11.206, 7.028], [-1.998, 9.013, 7.028], [-5.171, 6.821, 7.028], [0.823, 14.86, 7.028], [-2.351, 12.668, 7.028], [-5.524, 10.475, 7.028], [-2.703, 16.322, 7.028]]}}], "notes_on_the_results": {"notes": ["in the first cell, the atoms of the sheet's lowest plane lie from 1.70 to 3.52 Å over the contact's top plane, and the barriers are means over places that differ by up to 0.42 eV", "in the second cell, the atoms of the sheet's lowest plane lie from 1.68 to 3.55 Å over the contact's top plane, and the barriers are means over places that differ by up to 0.36 eV", "a bond in the sheet has changed by over 10%, so the barriers only say where the free sheet's edges would lie"]}, "run_times": ["starting structure from the learned potential PET-MAD, 2 runs (180 to 228 atoms): 285 to 382 s each on 16 vCPUs (AMD EPYC).", "r²SCAN+rVV10 relaxation in our DFT code, 5 runs (180 to 228 atoms): 5,204 to 6,768 s each on 60 vCPUs (AMD EPYC, Intel Xeon).", "r²SCAN+rVV10 single point in our DFT code, 2 runs (180 to 228 atoms): 427 to 505 s each on 60 vCPUs (AMD EPYC, Intel Xeon).", "r²SCAN+rVV10 single points on the whole and its two parts in our DFT code, 2 runs (180 to 228 atoms): 671 to 920 s each on 60 vCPUs (AMD EPYC)."]}